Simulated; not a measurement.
{"property": "formation energy and charge levels of a defect in a 2D semiconductor or insulator", "host": "monolayer PtSe₂ (1T)", "formula": "PtSe2", "defect": "an interstitial of Al inside the layer", "symbol": "Al_i", "series": ["Interstitials in monolayer PtSe₂, with what is put in changing", "Monolayers with Al as an interstitial, with the host changing"], "method": "Plane-wave PAW DFT in our DFT code, on a free-standing monolayer that repeats only in its plane, with no symmetry and no vibrations. r²SCAN+rVV10 made 85 rough relaxations in a cell of 36 sites at one k-point, from different sites, remade bonds, random moves and net spins, and from the lowest neutral shapes among 120 relaxations in a learned potential. The search had no starts from the learned potential PET-MAD. In 3,051 other cases its starts gave a neutral form over 0.1 eV (4% of a typical gap) below the other first starts' in 1.0%, and such a form of another defect in 2.4%. That test covered only neutral states. r²SCAN+rVV10 relaxed the lowest few at each charge in the main cell of 75 sites at Γ, and HSE06, which has no dispersion here, relaxed the lowest few of those, and each charge's shape at the next. r²SCAN+rVV10 also tried HSE06's lowest. rev-vdW-DF2 relaxed only r²SCAN+rVV10's lowest, or failing that HSE06's. Each of these three functionals has its own lattice, which is held. Forces were brought under 0.025 eV/Å. The charges from −2 to +2 were tried. The screened hybrid is a single point on HSE06's structure. It is r²SCAN with a share of exact exchange that follows the sheet's calculated screening, from 6% at short range to 100% at long range. Spin–orbit coupling is only in the values that name it, which are single points with any moment along the normal. Each listed charge's lowest state in the main cell was tested by our DFT code's search for lower electronic states. A charged cell is corrected to a lone defect by our own form of the dielectric-slab correction (after Komsa and others, Phys. Rev. X 4, 031044), with r²SCAN+rVV10's static polarisabilities and the far atoms' potentials. The large cell has 192 sites.", "lab_check_and_known_error": "This kind missed its lab check for levels, sites and ionisation energies, and passed it for the type of doping. The levels were measured by tunnelling in Mo and W dichalcogenides on substrates, while these sheets are free, and are themselves uncertain by 0.1 to 0.35 eV. With spin–orbit shifts added, HSE06's one-electron levels missed 21 measured depths by 0.30 eV on average (14% of the gap, against a mark of 10%), mostly by being shallower, and ordered 87% of clearly different pairs rightly. Its charge transition levels missed 12 by 0.29 eV (15%), the screened hybrid's by 0.27 (14%), and both ordered only 55% rightly. HSE06 had the measured type of doping in 24 of 26 cases, and the site, shape or spin in 10 of 14, some of them measured on thicker crystals, and two hosts' ionisation energies missed by 3% on average. Before doubtful measurements were set aside those were 25 of 29, 10 of 15 and, for three hosts, 6%. No formation energy was checked against a measurement. In r²SCAN+rVV10, and mostly in Mo and W dichalcogenides, a cell about twice as large moved formation energies and levels by 0.02 eV on average (under 1% of the mean energy or gap), though a shallow carrier's can move by 0.2. In that functional VASP repeated 49 formation energies to 0.02 eV on average (0.7% of their mean size), and 99 levels to under 0.01 eV (0.3% of the gap). In 59 cases from across this kind, a search with three times the starts found an HSE06 state that was over 0.1 eV lower (4% of a typical gap) at 10 of 195 charges, by up to 0.85 eV, though at none in a Mo or W dichalcogenide.", "definitions": "A defect counts as named while its guests stay near their sites and no other atom leaves its own by most of a bond. Other defects of the same atoms, such as swaps, weren't searched in full. Charge transition levels are thermodynamic, between the lowest shapes and spins found at each charge, and include the weakly screened energy of charging a sheet in vacuum. Of the band gaps, only the screened hybrid's and G₀W₀'s have that energy too, so a level just beyond another method's edge (a negative depth) can be inside a free sheet's gap. The screened hybrid's depths can be a few tenths of an eV too large, as its gap is mostly wider than G₀W₀'s and lacks spin–orbit coupling. A substrate or a dielectric would narrow the gap, and make donors and acceptors shallower. A carrier spreads over the cell if its mean weight on the outer half of the atoms is over 60% of that on all. A charge that is only such a carrier isn't counted, and a method that doesn't hold a charge has no value for its levels. A defect that is positive at mid-gap acts as a donor, and one that is negative as an acceptor, while a neutral one may still be a deep trap. There two charges are given where a level lies within 0.1 eV, and a neutral defect's spread carrier counts as given up. The screening length is 2π times the in-plane polarisability. One-electron levels are Kohn–Sham eigenvalues above that method's valence band, aligned by the far atoms with no charge correction. They're among the ten bands on either side of the last filled one, less those that spread over the cell. Without spin or spin–orbit coupling each holds two electrons. HSE06's solid reservoirs have r²SCAN+rVV10's cells, which are scaled to its own minimum unless they hold layers, chains or molecules. In a limit that is rich in one of the host's elements, the monolayer sets the other's, and no further compound is considered. A method in which the monolayer is unstable against its elements has no such limits. Heights count from the bent sheet, and nearest atoms are in Å from the defect's middle, with z along the normal. Moments are Hirshfeld's. A small v is a vacancy.", "notes": ["HSE06 suits metals poorly, so its formation energies that rest on metallic Pt are less sure, though the levels don't rest on that. In HSE06, r²SCAN+rVV10 and rev-vdW-DF2 that metal has a cohesion of about 4.9, 6.1 and 5.9 eV an atom.", "In r²SCAN+rVV10 the level to the charge +2 lies well inside the valence band, and isn't listed.", "At the charge -2, r²SCAN+rVV10 didn't hold a further electron at the defect."], "host_values": {"lattice_constants_Å": {"HSE06": [3.692], "r²SCAN+rVV10": [3.684], "rev-vdW-DF2": [3.719]}, "bonds_in_HSE06_Å": {"Pt–Se": [2.5]}, "band_gap_eV": {"HSE06": 1.98, "screened hybrid": 2.47, "r²SCAN+rVV10": 1.57, "rev-vdW-DF2": 1.3, "r²SCAN+rVV10 with spin–orbit coupling": 1.4, "G₀W₀ from r²SCAN, on HSE06's structure": 2.35}, "valence_band_from_the_vacuum_eV": {"HSE06": -6.13, "screened hybrid": -6.44, "r²SCAN+rVV10": -5.95, "rev-vdW-DF2": -5.86, "r²SCAN+rVV10 with spin–orbit coupling": -5.75}, "static_screening_length_in_r²SCAN+rVV10_Å": 45.9, "formation_energy_eV_per_formula_unit": {"HSE06": -1.55, "r²SCAN+rVV10": -1.06, "rev-vdW-DF2": -0.88}}, "formation_energy_when_neutral_eV": {"from fcc Al": {"r²SCAN+rVV10 in the large cell": -0.46}}, "energy_released_as_the_free_neutral_atom_joins_the_sheet_eV": {"HSE06": 3.99, "r²SCAN+rVV10": 4.28, "rev-vdW-DF2": 3.86, "r²SCAN+rVV10 in the large cell": 4.2}, "charge_with_the_Fermi_level_at_mid_gap": {"HSE06": "0", "screened hybrid": "0", "r²SCAN+rVV10": "0", "rev-vdW-DF2": "0"}, "charges_stable_within_the_gap": {"HSE06": [1, 0, -1], "screened hybrid": [1, 0, -1]}, "charge_transition_levels": [{"transition": "(+1/0)", "from_the_vacuum_eV": {"HSE06": -5.74, "screened hybrid": -5.74, "r²SCAN+rVV10": -5.68, "rev-vdW-DF2": -5.64, "r²SCAN+rVV10 with spin–orbit coupling": -5.67, "r²SCAN+rVV10 in the large cell": -5.68}, "above_the_valence_band_eV": {"HSE06": 0.39, "screened hybrid": 0.71, "r²SCAN+rVV10": 0.27, "rev-vdW-DF2": 0.22, "r²SCAN+rVV10 with spin–orbit coupling": 0.08, "r²SCAN+rVV10 in the large cell": 0.27}, "below_the_conduction_band_eV": {"HSE06": 1.59, "screened hybrid": 1.77, "r²SCAN+rVV10": 1.3, "rev-vdW-DF2": 1.08, "r²SCAN+rVV10 with spin–orbit coupling": 1.32, "r²SCAN+rVV10 in the large cell": 1.3}}, {"transition": "(0/-1)", "from_the_vacuum_eV": {"HSE06": -4.61, "screened hybrid": -4.64, "r²SCAN+rVV10": -4.64, "rev-vdW-DF2": -4.71, "r²SCAN+rVV10 with spin–orbit coupling": -4.65, "r²SCAN+rVV10 in the large cell": -4.68}, "above_the_valence_band_eV": {"HSE06": 1.52, "screened hybrid": 1.8, "r²SCAN+rVV10": 1.31, "rev-vdW-DF2": 1.15, "r²SCAN+rVV10 with spin–orbit coupling": 1.1, "r²SCAN+rVV10 in the large cell": 1.27}, "below_the_conduction_band_eV": {"HSE06": 0.46, "screened hybrid": 0.67, "r²SCAN+rVV10": 0.26, "rev-vdW-DF2": 0.15, "r²SCAN+rVV10 with spin–orbit coupling": 0.3, "r²SCAN+rVV10 in the large cell": 0.3}}], "agreement_of_the_methods": "HSE06, r²SCAN+rVV10 and rev-vdW-DF2 agree on the sign of the formation energy from the elements, and span 0.05 eV, or 9% of the largest. HSE06, screened hybrid, r²SCAN+rVV10 and rev-vdW-DF2 agree on its charge at mid-gap. From the vacuum, the 4 functionals' (+1/0) levels span 0.10 eV, or 5% of HSE06's gap. From the vacuum, the 4 functionals' (0/-1) levels span 0.10 eV, or 5% of HSE06's gap.", "states": [{"charge": 1, "method": "HSE06", "net_spin_μB": 0, "structure": "One Pt lies 1.52 Å along the normal and 0.27 Å sideways from a site of Pt, with 1 Al at 2.38 Å and 3 Se at 2.38 (×2) and 2.43 Å. From it, that site's other neighbours are 3 Se at 3.64 and 3.90 (×2) Å. One Al lies 0.85 Å along the normal from a site of Pt, with 1 Pt at 2.38 Å and 3 Se at 2.39 and 2.41 (×2) Å.", "Bader_charges_e": ["Pt -0.38", "Al +2.21"], "one_electron_levels_in_the_gap_eV": {"HSE06": ["1.03: empty, 55% on Se, 44% on Pt"], "r²SCAN+rVV10 with spin–orbit coupling": ["0.49 (×2): empty", "1.33 (×2): empty"]}, "charge_correction_eV": 0.74, "nearest_atoms": ["Pt 0.11 0.06 1.53", "Al -0.11 -0.06 -0.84", "Se -0.31 2.41 1.54", "Se 1.93 -1.47 1.55", "Se 1.89 1.09 -1.47", "Se -0.09 -2.38 -1.51", "Se -2.11 1.11 -1.51", "Se -1.99 -1.15 1.47", "Pt -1.91 -3.23 0.02", "Pt -3.75 -0.04 0.02", "Pt 1.67 3.11 0.04", "Pt 3.53 -0.11 0.04", "Pt -2.01 3.19 -0.07", "Pt 1.76 -3.34 -0.07"], "next_states_found": [{"higher_by_eV": {"HSE06": 0.16}, "net_spin_μB": 2, "structure": "One Pt lies 1.67 Å along the normal from a site of Pt, with 1 Al at 2.39 Å and 3 Se at 2.42 Å. From it, that site's other neighbours are 3 Se at 3.89 Å. One Al lies 0.72 Å along the normal from a site of Pt, with 1 Pt at 2.39 Å and 3 Se at 2.41 Å."}]}, {"charge": 0, "method": "HSE06", "net_spin_μB": 1, "structure": "One Pt lies 1.64 Å along the normal and 0.22 Å sideways from a site of Pt, with 1 Al at 2.35 Å and 3 Se at 2.41 (×2) and 2.48 Å. From it, that site's other neighbours are 3 Se at 3.71 and 3.93 (×2) Å. One Al lies 0.70 Å along the normal from a site of Pt, with 1 Pt at 2.35 Å and 3 Se at 2.42 Å.", "largest_moments_μB": ["Pt 0.41", "Se 0.20", "Se 0.05", "Se 0.05"], "Bader_charges_e": ["Pt -0.49", "Al +2.21"], "one_electron_levels_in_the_gap_eV": {"HSE06": ["0.26: up, filled, 71% on Se, 28% on Pt", "0.47: up, filled, 63% on Se, 36% on Pt", "0.30: down, filled, 69% on Se, 30% on Pt", "1.50: down, empty, 51% on Se, 48% on Pt"], "r²SCAN+rVV10 with spin–orbit coupling": ["0.15: filled", "0.19: filled", "0.39: filled", "0.85: empty"]}, "nearest_atoms": ["Pt 0.09 0.05 1.66", "Al -0.09 -0.05 -0.68", "Se -0.20 2.44 1.55", "Se 2.01 -1.39 1.55", "Se 1.89 1.09 -1.42", "Se -0.07 -2.34 -1.45", "Se -2.07 1.11 -1.45", "Se -2.05 -1.18 1.46", "Pt -1.92 -3.24 0.01", "Pt -3.76 -0.04 0.01", "Pt 3.58 -0.09 0.04", "Pt 1.71 3.15 0.04", "Pt -1.97 3.18 -0.02", "Pt 1.77 -3.30 -0.02"]}, {"charge": -1, "method": "HSE06", "net_spin_μB": 0, "structure": "One Pt lies 1.68 Å along the normal from a site of Pt, with 1 Al at 2.31 Å and 3 Se at 2.42 Å. From it, that site's other neighbours are 3 Se at 3.86 Å. One Al lies 0.63 Å along the normal from a site of Pt, with 1 Pt at 2.31 Å and 3 Se at 2.42 Å.", "Bader_charges_e": ["Pt -0.64", "Al +2.22"], "one_electron_levels_in_the_gap_eV": {"HSE06": ["0.84 (×2): filled, 57% on Se, 42% on Pt"], "r²SCAN+rVV10 with spin–orbit coupling": ["0.59 (×2): filled", "0.69 (×2): filled"]}, "charge_correction_eV": 0.76, "nearest_atoms": ["Pt 0.00 0.00 1.69", "Al 0.00 0.00 -0.62", "Se 1.97 1.14 -1.43", "Se 0.00 -2.28 -1.43", "Se -1.97 1.14 -1.43", "Se 0.00 2.42 1.52", "Se -2.09 -1.21 1.52", "Se 2.09 -1.21 1.51", "Pt 3.70 -0.01 0.00", "Pt -3.70 -0.01 0.00", "Pt -1.84 3.21 0.00", "Pt 1.86 -3.20 0.00", "Pt 1.84 3.21 0.00", "Pt -1.86 -3.20 0.00"]}], "lowest_neutral_shapes_of_the_search": [{"method": "r²SCAN+rVV10, roughly, in the small cell", "above_the_lowest_eV": 0.0, "net_spin_μB": 1, "structure": "One Pt lies 1.62 Å along the normal and 0.20 Å sideways from a site of Pt, with 1 Al at 2.35 Å and 3 Se at 2.40 (×2) and 2.46 Å. From it, that site's other neighbours are 3 Se at 3.74 and 3.91 (×2) Å. One Al lies 0.72 Å along the normal from a site of Pt, with 1 Pt at 2.35 Å and 3 Se at 2.39 and 2.41 (×2) Å."}, {"method": "r²SCAN+rVV10, roughly, in the small cell", "above_the_lowest_eV": 1.03, "net_spin_μB": 1, "structure": "One Pt lies 1.39 Å along the normal and 1.38 Å sideways from a site of Pt, with 4 Se at 2.35 (×2) and 2.95 (×2) Å, 1 Al at 2.39 Å and 2 Pt at 2.94 Å. From it, that site's other neighbours are 3 Se at 3.52 and 4.26 (×2) Å. One Al lies 0.40 Å along the normal and 0.18 Å sideways from a site of Pt, with 1 Pt at 2.39 Å and 4 Se at 2.42 (×2), 2.53 and 2.59 Å."}], "run_times": ["r²SCAN+rVV10 single point in our DFT code (36 atoms): 16 s on 4 vCPUs (AMD EPYC).", "r²SCAN+rVV10 rough relaxations of the search, up to eight in turn, in our DFT code, 17 runs (37 atoms): 61 to 1,551 s each on 4 vCPUs (AMD EPYC 9755).", "relaxations with a learned potential, and not DFT (37 atoms): 3 s on one shared H100.", "r²SCAN+rVV10 single point in our DFT code, 5 runs (75 to 76 atoms): 33 to 150 s each on 16 vCPUs (AMD EPYC, AMD EPYC 9755).", "r²SCAN+rVV10 relaxation in our DFT code, 8 runs (76 atoms): 127 to 331 s each on 16 vCPUs (AMD EPYC 9755, Intel Xeon 6975P-C).", "HSE06 single point in our DFT code (75 atoms): 15 s on one H200.", "HSE06 relaxation in our DFT code, 7 runs (76 atoms): 12 to 45 s each on one H100.", "HSE06 search for a lower electronic state in our DFT code, 3 runs (76 atoms): 26 to 45 s each on one H100.", "r²SCAN+rVV10 search for a lower electronic state in our DFT code, 3 runs (76 atoms): 337 to 671 s each on 16 vCPUs (AMD EPYC 9755).", "screened hybrid single point in our DFT code (75 atoms): 23 s on one H200.", "screened hybrid single point with a search for a lower electronic state in our DFT code, 3 runs (76 atoms): 43 to 94 s each on one H100.", "rev-vdW-DF2 single point in our DFT code (75 atoms): 21 s on 16 vCPUs (AMD EPYC).", "rev-vdW-DF2 relaxation with a search for a lower electronic state in our DFT code, 3 runs (76 atoms): 75 to 223 s each on 16 vCPUs (AMD EPYC 9755).", "r²SCAN+rVV10 spin–orbit single point in our DFT code (75 atoms): 12 s on one H100.", "r²SCAN+rVV10 spin–orbit single point with a search for a lower electronic state in our DFT code, 3 runs (76 atoms): 19 to 31 s each on one H100.", "r²SCAN+rVV10 single point in our DFT code (192 atoms): 16 s on one H200.", "r²SCAN+rVV10 relaxation in our DFT code, 3 runs (193 atoms): 23 to 33 s each on one H100."]}